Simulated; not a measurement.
{"formula": "Mg2GaAs", "space_group": "Cm", "property": "relaxed structure and formation energy", "method": {"name": "r²SCAN", "program": "dft", "known_error": "On compounds other than oxides and halides in our tests, it missed measured formation enthalpies by 0.06 eV per atom and volumes by 1.6% on average. Its competing phases and elements may have used any of our builds. Put on one zero, their energies agreed within 0.13 meV per atom in nine of ten, but about one magnetic run in fifty ended in another state."}, "notes": ["The hull is built from a list of measured and predicted phases of these elements, in the same method. Most of those were relaxed by a learned potential and then loosely by DFT, which in a few left the potential's cell as it was.", "The states at the Fermi level are averaged over about 0.1 eV.", "A label such as Mg1 counts that element's sites, in the structure's order.", "Our list of phases has no other structure of this formula, so none was compared."], "caution": "Some of these results are doubtful; see the notes after them.", "values": {"formation_energy_eV_per_atom": -0.463, "energy_above_hull_meV_per_atom": 89, "cohesive_energy_eV_per_atom": 2.75, "band_gap_eV": 0.0, "states_at_fermi_level_per_eV_per_atom": 0.1, "unenhanced_sommerfeld_coefficient_mJ_per_K2_per_mol_of_atoms": 0.23, "density_g_per_cm3": 3.7, "volume_Å3_per_atom": 21.71, "magnetic_order": "none", "dimensions_of_bonding": 3, "is_polar": true, "nearest_neighbours_Å": {"Ga–Ga": 2.44, "Mg–As": 2.57, "Mg–Ga": 2.71}, "neighbours": {"Mg1": "4 As (3 at 2.63 and 1 at 2.69 Å) and 6 Mg at 3.11 to 3.41 Å [MgAs₄ tetrahedron]", "Mg2": "3 As (1 at 2.83 and 2 at 3.11 Å) and 6 Ga at 2.92 to 3.14 Å", "Mg3": "2 Ga at 2.71 and 3.09 Å, 3 As (2 at 2.81 and 1 at 2.84 Å) and 3 Mg (1 at 3.36 and 2 at 3.41 Å)", "Mg4": "4 As (3 at 2.57 and 1 at 2.88 Å) [MgAs₄ tetrahedron, uneven bonds]", "Ga1": "3 Ga (1 at 2.44 and 2 at 2.47 Å) and 4 Mg (1 at 2.71, 1 at 2.92 and 2 at 3.01 Å)", "Ga2": "3 Ga (1 at 2.44 and 2 at 2.47 Å) and 4 Mg (2 at 3.06, 1 at 3.09 and 1 at 3.14 Å)", "As1": "7 Mg at 2.63 to 2.88 Å", "As2": "7 Mg at 2.57 to 3.11 Å"}, "lowest_mixture_of_other_formulas": [{"formula": "Mg3As2", "space_group": "Ia-3", "share_of_atoms": 0.625, "formation_energy_eV_per_atom": -0.794, "structure_is_from": "the Materials Project"}, {"formula": "MgGa2", "space_group": "P6_3/mmc", "share_of_atoms": 0.375, "formation_energy_eV_per_atom": -0.149, "structure_is_from": "the Materials Project"}], "energy_above_that_mixture_meV_per_atom": 89}, "structure": {"cell": {"a": 7.334, "b": 4.262, "c": 11.444, "beta": 103.81}, "sites": [["Mg", "2a", 0, 0, 0], ["Mg", "2a", 0.1515, 0, 0.6011], ["Mg", "2a", 0.4076, 0, 0.2109], ["Mg", "2a", 0.5978, 0, 0.8269], ["Ga", "2a", 0.4194, 0, 0.4492], ["Ga", "2a", 0.7448, 0, 0.4321], ["As", "2a", 0.6982, 0, 0.086], ["As", "2a", 0.9071, 0, 0.7584]], "relaxed_in": "r²SCAN", "before_relaxation": {"source": "a calculated one from the Alexandria database", "space_group": "Cm", "cell": {"a": 7.4, "b": 4.265, "c": 11.501, "beta": 103.53}, "sites": [["Mg", "2a", 0, 0, 0], ["Mg", "2a", 0.1895, 0, 0.6077], ["Mg", "2a", 0.4068, 0, 0.2149], ["Mg", "2a", 0.6054, 0, 0.8289], ["Ga", "2a", 0.4673, 0, 0.4608], ["Ga", "2a", 0.7804, 0, 0.4056], ["As", "2a", 0.6996, 0, 0.089], ["As", "2a", 0.9118, 0, 0.7558]]}}, "notes_on_the_results": {"notes": ["DFT reaches this structure both by itself and after a learned potential has taken the relaxation's first steps. No distortion of lower symmetry was looked for, except any that an order of spins or orbitals brings, so the crystal may be unstable against one.", "The crystal's relaxation moved far from the starting structure.", "Through their 4 As, Mg1 and Mg4 each share edges with 6 Mg, and corners with 12 Mg (Mg–As–Mg 107 to 172°). Through their 3 As, Mg2 and Mg3 each share edges with 3 Mg, and corners with 12 Mg (Mg–As–Mg 86 to 172°). That count leaves out Ga.", "The formation energy is relative to hcp Mg, α-Ga and black As (not its usual form).", "No moments survive from a start with parallel spins.", "Its electrons could fill whole bands, but these overlap the next by at least 1.08 eV."]}, "run_times": {"relaxation_and_ground_state": ["The learned potential PET-MAD, first guess at the structure, which DFT may not use (8 atoms): 11 s on 4 vCPUs (AMD EPYC).", "r²SCAN single point, 6 runs (8 atoms): from 10 s (192 k-points, light settings) to 18 s (192 k-points, spin-polarised, light settings) on 4 vCPUs (AMD EPYC), summing to 88 s.", "r²SCAN single point, 2 runs (8 atoms, 576 k-points): 12 to 13 s each on 16 vCPUs (AMD EPYC).", "r²SCAN relaxation, 4 runs (8 atoms): from 11 s (100 k-points, 6 steps) to 32 s (576 k-points, 8 steps) on 16 vCPUs (AMD EPYC), summing to 85 s.", "r²SCAN single point with band energies (8 atoms, 243 k-points, bands at 365 k-points): 16 s on 16 vCPUs (AMD EPYC).", "Together these used 40 vCPU-minutes."]}}